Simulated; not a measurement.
{"formula": "ZnGaAlTe2Se2", "space_group": "P1", "property": "spin–orbit splittings at the band edges", "method": {"name": "r²SCAN with spin–orbit coupling", "program": "dft", "known_error": "In our tests on 11 semiconductors with no atom heavier than tellurium, r²SCAN's split-off energies were typically 5% under the measured ones (in Carrier and Wei, arXiv:cond-mat/0403409), while its gaps are usually too narrow, and its spin splittings have had only one test against measurement (Sakano et al., arXiv:1205.3005)."}, "notes": ["The bands, and so the gap, were made self-consistent with spin–orbit coupling, with no atom moved.", "Coordinates of k are in the reciprocal axes of the conventional cell.", "The remaining notes are on the crystal's structure and ground state.", "The gap in r²SCAN+rVV10 is typically 20 to 30% too narrow, by our tests.", "With spin–orbit coupling a gap in r²SCAN+rVV10 is usually too narrow, so it needn't be nearer the real one than the gap without."], "caution": "Some of these results are doubtful; see the notes after them.", "values": {"r²SCAN_gap_without_the_coupling_eV": 1.92, "r²SCAN_gap_with_the_coupling_eV": 1.78, "valence_top_at": "Γ", "conduction_bottom_at": "near k = (0, 0.01, −0.5)", "valence_spin_splitting_meV": 0, "valence_spin_splitting_coefficient_α_eV_Å": 0.17, "conduction_spin_splitting_meV": 5, "conduction_spin_splitting_coefficient_α_eV_Å": 0.22}, "structure": {"cell": {"a": 5.723, "b": 5.797, "c": 6.937, "alpha": 113.61, "beta": 113.95, "gamma": 90.07}, "sites": [["Zn", "1a", 0, 0, 0], ["Ga", "1a", 0.2709, 0.7668, 0.4972], ["Al", "1a", 0.4984, 0.5383, 0.9952], ["Te", "1a", 0.1018, 0.1502, 0.7266], ["Te", "1a", 0.8674, 0.3909, 0.2687], ["Se", "1a", 0.3927, 0.8989, 0.2526], ["Se", "1a", 0.6297, 0.6305, 0.741]], "relaxed_in": "r²SCAN+rVV10", "starting_structure": "a calculated one from the Open Quantum Materials Database"}, "ground_state": {"method": "r²SCAN+rVV10", "program": "dft", "energy_above_hull_meV_per_atom": 45, "magnetic_order": "none"}, "notes_on_the_results": {"notes": ["Without the coupling, the valence edge at Γ has three levels within 332 meV. With it, the second pair of levels there lies 207 meV lower than the first, and the third 760 meV lower. The closest fit to one threefold level has a split-off energy of 615 meV. That doesn't count as a value, since levels so far apart may be unrelated, and fit by chance.", "Without the coupling, the conduction edge isn't a threefold level that lies clear of the other bands, so it gets no split-off energy.", "Spins at the valence edge: the band's two branches lie within 1 meV of each other. Near Γ they part by 2αk, with a linear coefficient α of 0.17 eV Å along [3 −2 2] and 0.06 across it. The spins mix Rashba's pattern with a radial one. Their component along any one axis makes up at most 90% of their squared length, with each direction of k weighted by its splitting squared. But the spin–orbit field that splits the branches keeps less to one axis than the spins do, since they follow it more fully along some axes than along others. The field's share, which is the largest α² over the sum of α² along α's three principal axes, is 84%, and counts as the overall share. Rashba's pattern makes up 50% of the spins' squared length, with the same weights.", "Spins at the conduction edge: the band's two branches lie 4.7 meV apart. The edge lies 0.013 Å⁻¹ from the zone-boundary point k = (0, 0, 0.5), where time reversal makes them meet, and 1.3 meV lower than the band there. Near that point they part by 2αk, with a linear coefficient α of 0.22 eV Å along [1 2 2], 0.10 roughly along [1 −3 2], and 0.06 at right angles to both. The spins mix Rashba's pattern with Dresselhaus's. Their component along any one axis makes up at most 78% of their squared length, with each direction of k weighted by its splitting squared. Rashba's pattern makes up 71% of the spins' squared length, with the same weights."]}, "run_times": {"this_property": ["r²SCAN single point, 2 runs (7 atoms): 14 s (4×4×4 k-mesh) and 36 s (240 k-points) on 4 vCPUs (AMD EPYC).", "r²SCAN single point with band energies (7 atoms, 4×4×4 k-mesh, bands at 196 k-points): 12 s on 16 vCPUs (AMD EPYC).", "r²SCAN single point with band energies (7 atoms, 4×4×4 k-mesh, bands at 44 k-points): 18 s on 4 vCPUs (AMD EPYC).", "r²SCAN+SOC single point with band energies (7 atoms, 4×4×4 k-mesh, with a search for the band edges over many further k-points): 43 s on 16 vCPUs (AMD EPYC).", "Together these used 19 vCPU-minutes."]}}